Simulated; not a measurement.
{"formula": "Mg2MnVO6", "space_group": "P1", "property": "dielectric response", "method": {"name": "r²SCAN+U (U = 1.7 eV on Mn and 1 eV on V) finite displacements for the vibrations and the Born charges, by forces and Berry phases, and HSE06 perturbation theory for the electronic permittivity, at 0 K, in its magnetic order", "program": "dft", "known_error": "In our tests of this method on magnetic insulators in which HSE06 gave a value, most of them with a U, the electronic permittivity was typically 5% from the measured one (12 crystals, whose mean errors reached 10%), and the static one typically 7% (15, many measured at room temperature, whose mean errors reached 21%)."}, "notes": ["Perturbation theory here doesn't take r²SCAN with spin, so the electronic permittivity is HSE06's, on the same structure.", "The indices and the reflectance, at normal incidence, hold well below the gap and above the vibrations, and the polarisability is by Clausius and Mossotti's relation. A single permittivity is a mean over directions, and the single index and the reflectance follow from the mean electronic permittivity. The principal indices are listed lowest first, and the birefringence is their spread.", "Tensors have x along a and y in the plane of a and b, and a Born tensor is that of the atom at its site's listed position, with a row for each direction of the field. An element's sites are numbered in the structure's order.", "The listed frequencies are harmonic, at Γ and transverse, with each degenerate set given once. Stability away from Γ wasn't calculated.", "The static permittivity is for a cell that keeps its shape, so it leaves out any part from a piezoelectric strain.", "The remaining notes are on the crystal's structure and ground state.", "In our tests on oxides, the gap in r²SCAN with a U missed measured ones by 0.5 eV on average, and was about as often too wide as too narrow.", "r²SCAN+U can choose the wrong magnetic order, or give one to a crystal that really has none."], "caution": "Some of these results are doubtful; see the notes after them.", "structure": {"cell": {"a": 4.976, "b": 5.048, "c": 5.34, "alpha": 61.93, "beta": 89.47, "gamma": 61.19}, "sites": [["Mg", "1a", 0, 0, 0], ["Mg", "1a", 0.4945, 0.0168, 0.481], ["Mn", "1a", 0.7825, 0.4374, 0.3543], ["V", "1a", 0.2833, 0.4253, 0.8536], ["O", "1a", 0.0752, 0.5157, 0.1649], ["O", "1a", 0.2091, 0.8578, 0.6983], ["O", "1a", 0.3985, 0.9539, 0.1469], ["O", "1a", 0.5623, 0.2689, 0.6623], ["O", "1a", 0.6871, 0.2479, 0.1703], ["O", "1a", 0.9304, 0.5189, 0.6602]], "relaxed_in": "r²SCAN+U (U = 1.7 eV on Mn and 1 eV on V)", "starting_structure": "a calculated one from the Alexandria database"}, "values": {"static_permittivity": 21.0, "electronic_permittivity": 5.63, "ionic_permittivity": 15.4, "refractive_index": 2.37, "principal_refractive_indices": [2.305, 2.332, 2.476], "birefringence": 0.171, "reflectance_below_the_gap": 0.166, "electronic_polarisability_Å3_per_formula_unit": 14.4, "static_permittivity_tensor": [[23.7, -0.3, -1.5], [-0.3, 19.3, -1.1], [-1.5, -1.1, 20.1]], "electronic_permittivity_tensor": [[5.54, 0.2, -0.22], [0.2, 5.77, -0.3], [-0.22, -0.3, 5.56]], "born_charges_e": [{"site": "Mg1", "mean": 2.13, "tensor": [[2.27, 0.46, 0.07], [-0.13, 2.51, 0.28], [-0.2, -0.13, 1.6]]}, {"site": "Mg2", "mean": 2.21, "tensor": [[2.21, -0.53, -0.08], [0.51, 2.01, -0.39], [0.08, 0.11, 2.41]]}, {"site": "Mn", "mean": 3.64, "tensor": [[4.04, 1.05, -0.15], [-0.43, 3.14, 0.41], [-0.37, 0.37, 3.72]]}, {"site": "V", "mean": 6.31, "tensor": [[6.62, -1.29, -0.31], [1.44, 6.59, 0.19], [-0.54, -0.09, 5.72]]}, {"site": "O1", "mean": -2.31, "tensor": [[-2.57, 0.64, 1.1], [0.66, -2.12, -0.7], [0.98, -0.35, -2.24]]}, {"site": "O2", "mean": -2.37, "tensor": [[-1.69, -0.63, 0.52], [-0.95, -3.62, 0.9], [0.64, 1.22, -1.79]]}, {"site": "O3", "mean": -2.43, "tensor": [[-1.9, -0.18, 0.16], [-0.73, -2.89, 1.08], [0.34, 1.17, -2.5]]}, {"site": "O4", "mean": -2.51, "tensor": [[-2.84, 1.37, 1.08], [0.86, -2.2, -0.65], [1.42, -1.36, -2.49]]}, {"site": "O5", "mean": -2.17, "tensor": [[-2.65, -0.47, -1.01], [-0.35, -1.82, -0.61], [-0.79, -0.5, -2.05]]}, {"site": "O6", "mean": -2.49, "tensor": [[-3.49, -0.43, -1.36], [-0.88, -1.6, -0.53], [-1.55, -0.45, -2.37]]}], "infrared_active_frequencies_cm-1": [207, 231, 247, 259, 268, 285, 300, 304, 314, 327, 342, 352, 373, 400, 409, 431, 439, 463, 471, 503, 534, 556, 567, 605, 621, 637, 728], "permittivity_that_each_adds": [1.05, 2.67, 0.66, 1.1, 0.85, 0.18, 0.7, 0.27, 0.19, 1.08, 0.7, 0.17, 0.42, 0.58, 0.29, 0.33, 0.65, 0.4, 0.74, 0.36, 0.65, 0.1, 0.31, 0.23, 0.34, 0.31, 0.06], "other_optical_frequencies_cm-1": [], "highest_polar_longitudinal_frequency_cm-1": 823}, "ground_state": {"method": "r²SCAN+U", "program": "dft", "energy_above_hull_meV_per_atom": 96, "magnetic_order": "ferromagnetic"}, "notes_on_the_results": {"notes": ["Of the 15.4 that the ions add to the mean permittivity, 2.67 comes from the vibration at 231 cm⁻¹ (kinetic energy 63% O, 26% V and 10% Mg). The lowest vibration that adds 0.1 or more is at 207 cm⁻¹ (49% Mn, 24% O, 14% Mg and 12% V), and adds 1.05. The polar vibrations' mean frequency, weighted by what each adds and taken over inverse squares, is 299 cm⁻¹.", "The lowest optical vibration's kinetic energy is 49% Mn, 24% O, 14% Mg and 12% V, and the highest one's 96% O.", "Where the gap without exact exchange is narrow or closed, as it is here, HSE06's electronic permittivity can be far off.", "For comparison, the crystal was relaxed again and calculated wholly in PBEsol, with a U of 3.9 eV on Mn and 2.4 eV on V. Its volume there is 0.3% larger. Its gap on the k-mesh is then 0.71 eV. That gives a mean electronic permittivity of 7.52 and a static one of 23.7, with the lowest vibration at 200 cm⁻¹. That relaxation, and any run in PBEsol with phonons or Berry phases, count in this record's times, but not in its values."]}, "run_times": {"this_property": ["r²SCAN+U finite-difference Γ-point phonons with their ground state (10 atoms, 448 k-points, spin-polarised): 12 min on 16 vCPUs (Intel Xeon).", "r²SCAN+U single point with Berry-phase polarisation, 61 runs (10 atoms, 448 k-points, spin-polarised): 11 to 43 s each on 16 vCPUs, summing to 22 min.", "HSE06 single point (10 atoms, 100 k-points, spin-polarised): 3.3 min on 16 vCPUs (Intel Xeon).", "HSE06 DFPT permittivity and Born charges with their ground state (10 atoms, 100 k-points, further k-points of its own for the field's response, spin-polarised): 8.1 min on 16 vCPUs (Intel Xeon).", "PBEsol+U single point, 4 runs (10 atoms, spin-polarised): from 4 s (48 k-points, light settings) to 10 s (5×5×5 k-mesh) on 4 vCPUs (AMD EPYC), summing to 27 s.", "PBEsol+U single point (10 atoms, 384 k-points, spin-polarised): 12 s on 16 vCPUs (AMD EPYC).", "PBEsol+U search for the lowest filling of the orbitals, 2 runs (10 atoms, 3×3×3 k-mesh, spin-polarised, light settings): 3 to 4 s each on 4 vCPUs (AMD EPYC).", "PBEsol+U relaxation, 2 runs (10 atoms, spin-polarised): 12 s (448 k-points, 2 steps) and 17 s (210 k-points, 9 steps) on 16 vCPUs (AMD EPYC).", "PBEsol+U single point with band energies, 3 runs (10 atoms, 448 k-points, spin-polarised): from 11 s (bands at 61 k-points) to 29 s (bands at 657 k-points) on 16 vCPUs, summing to 56 s.", "PBEsol+U DFPT Γ-point phonons, permittivity and Born charges with their ground state (10 atoms, 240 k-points, further k-points of its own for the field's response, spin-polarised): 2.5 min on 16 vCPUs (Intel Xeon).", "Together these used 13 vCPU-hours."]}}